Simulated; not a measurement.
{"formula": "Zr9Al4O3", "space_group": "P6_3/mmc", "property": "optical response and colour of a metal", "method": {"name": "r²SCAN", "program": "dft", "known_error": "In our tests on 21 metals, its reflectance near 633 nm missed the measured one by 4 percentage points in the median, but by 19 to 28 in copper, TiN and AuAl₂, and in an earlier test by 38 in VN."}, "notes": ["The spectrum is that of independent particles, without local fields or spin–orbit coupling. The free electrons' damping isn't calculated, but taken as 0.1 eV. The transitions between bands are smeared by 0.1 eV, and their lifetimes, which would smooth peaks and dips, are left out.", "A reflectance is a flat surface's at normal incidence, and the colour is that of its mirror reflection in daylight. They and ε are means over polarisations. The film is free-standing and has that mean ε, and the sunlight is AM1.5G. The sphere is far smaller than the wavelength, and a value for a range is a mean over photon energy.", "The lowest plasmon is taken as the first energy at which ε₁ rises through zero with an ε₂ under 2, or under 5 if that zero is sharp. The strongest peak of energy loss can lie far higher. Over 8 eV ε₁ often grazes zero, so the plasmon can be many eV wide, and another zero could have counted. Its energy hasn't been tested against measurement."], "structure": {"cell": {"a": 8.584, "c": 8.484}, "sites": [["Zr", "6h", 0.4507, 0.9014, 0.25], ["Zr", "12k", 0.2083, 0.4166, 0.5662], ["Al", "2a", 0, 0, 0], ["Al", "6h", 0.1128, 0.2256, 0.25], ["O", "6g", 0.5, 0, 0]], "relaxed_in": "r²SCAN", "starting_structure": "a guess, made by putting other elements into another crystal's structure, and relaxing or resizing it with learned potentials"}, "values": {"unscreened_plasma_energy_of_free_electrons_eV": 1.8, "least_unscreened_plasma_energy_over_polarisations_eV": 1.64, "polarisation_of_plasmon_and_onset": "across c", "lowest_plasmon_eV": 15.58, "interband_onset_eV": null, "reflectance_percent": {"450 nm": 51, "550 nm": 52, "633 nm": 52, "650 nm": 51}, "permittivity_at_633_nm": {"ε1": 5.9, "ε2": 22}, "interband_ε2": {"0.5 eV": 42, "0.75 eV": 42, "1 eV": 33, "1.25 eV": 30, "1.5 eV": 28, "2 eV": 22, "3 eV": 17, "5 eV": 9.2}, "colour_CIELAB": {"L*": 77, "a*": 0, "b*": 1, "C*": 1}, "sunlight_absorbed_by_an_opaque_piece_percent": 45, "daylight_through_a_10_nm_film_percent": 21, "width_of_hyperbolic_range_eV": 0.0, "absorption_of_a_small_sphere_in_water_um2_per_um3": {"400 to 700 nm": 12, "700 to 1350 nm": 4.6}, "mean_interband_ε2_from_800_to_2500_nm": 35}, "ground_state": {"method": "r²SCAN", "program": "dft", "energy_above_hull_meV_per_atom": 12, "magnetic_order": "none"}, "notes_on_the_results": {"notes": ["The free electrons' plasma energy is 1.80 eV (1.9 across c and 1.6 along c). The plasmon is given for light polarised across c, where the crystal conducts best. That polarisation's ε₁ first rises through zero at 0.45 eV, but with an ε₂ of 44 that is too damped to count as a plasmon. The lowest zero that is sharp, or has little loss, is the plasmon at 15.58 eV.", "For light polarised across c, the ε₂ of the transitions between bands is already over 1 at 0.3 eV, the lowest energy that is looked at, so no onset is given. A clear window, in which it stays under 1 just above the plasmon, is looked for only where the plasmon lies under 5 eV.", "At 633 nm, depending on the polarisation, it reflects 51% across c and 54% along c, a contrast of 3 points.", "The absorption of a small sphere of it in water has no strong, clear peak between 0.5 and 5 eV, but rises to 57 μm² per μm³ by 5 eV. The sphere's plasmon needs ε₁ near −3.5 and a small ε₂.", "From 2.88 eV to 3.18 eV, ε₁ is negative for one polarisation and positive for another, and that is the widest of several such stretches. But to count as hyperbolic it has to be larger in size than ε₂ in both, and no such range is 0.05 eV wide. Within that stretch it comes nearest at 2.90 eV, where ε is 0.25 + 18i across c and −0.28 + 18i along c."]}, "run_times": {"this_property": ["r²SCAN single point with independent-particle optics (32 atoms, 5×5×5 k-mesh, 389 bands, k·p interpolation between the k-points): 87 s on 16 vCPUs (AMD EPYC)."]}}